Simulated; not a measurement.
{"formula": "Ca2CoIr3", "space_group": "R-3m", "property": "Mössbauer parameters", "of": {"nucleus": "193Ir"}, "method": {"name": "r²SCAN", "program": "dft", "known_error": "These runs use the DFT code's usual PAW data, as the ground state did."}, "notes": ["The hyperfine field rests on the calculated magnetic order, leaves out its orbital and dipolar parts, which can be as large, and isn't given as a value. It has hardly been tested at this nucleus, and may be several times off.", "Spin–orbit coupling is left out, which can move the gradients at and beside Ir. In our tests it moved some heavy elements' by next to nothing, and Bi's in Bi₂Se₃ by over half.", "The gradients are those of the magnetic state, whose order, uneven filling of the orbitals or slight distortion can give a site a gradient or an asymmetry that the structure's symmetry forbids.", "The remaining notes are on the crystal's structure and ground state.", "r²SCAN puts the magnetic metals Cr, Fe and Co too low in energy beside many of their compounds, so one that has been made can seem unstable, most of all where that element is among its competing phases.", "r²SCAN can give a metal moments that are too large, or that the real one lacks, and can choose the wrong order."], "structure": {"cell": {"a": 5.343, "c": 12.512}, "sites": [["Ca", "6c", 0, 0, 0.3757], ["Co", "3a", 0, 0, 0], ["Ir", "9d", 0.5, 0, 0.5]], "relaxed_in": "r²SCAN", "starting_structure": "a calculated one from the Alexandria database"}, "values": {"sites": {"Ir": {"isomer_shift_mm_per_s": 1.47, "quadrupole_splitting_mm_per_s": -3.28, "Vzz_1e21_V_per_m2": -20.4, "asymmetry": 0.52, "Vzz_axis": "at 41° to its shortest bond (to Co)", "contact_hyperfine_field_T": null}}}, "ground_state": {"method": "r²SCAN", "program": "dft", "energy_above_hull_meV_per_atom": 23, "magnetic_order": "ferromagnetic"}, "notes_on_the_results": {"notes": ["The parameters are for atoms at rest. Velocities are for the γ ray of 73 keV. The splitting has the sign of eQVzz, for the ground level's tabulated quadrupole moment Q of +751 mb (Stone, IAEA, INDC(NDS)-0833, 2021).", "At Ir the calculation gives a contact hyperfine field of −12.9 T, counted as positive along the crystal's net spin moment.", "By Löwdin's projections in the DFT code, Ir's d orbitals hold 8.06 electrons, and dxy + dx²−y² − (dxz + dyz)/2 − dz² is +0.33, with z along the axis of Vzz. These counts move charge from anions to cations, so they compare only between sites with like neighbours, and to about 0.03 electron. A positive imbalance makes Vzz more positive, but uneven p orbitals, which aren't counted, often outweigh it.", "The isomer shift is against Ir metal, from the density at the nucleus by a straight line that is fitted to the measured shifts of 7 sites. So few sites make the known error itself unsure, and five of them are complex ions, which we calculated in salts of our own choice."]}, "run_times": {"this_property": ["r²SCAN single point with electric field gradients (6 atoms, 16×16×16 k-mesh, spin-polarised): 71 s on 16 vCPUs (Intel Xeon).", "r²SCAN single point with electric field gradients on a coarser k-mesh as a check (6 atoms, 12×12×12 k-mesh, spin-polarised): 61 s on 4 vCPUs (Intel Xeon).", "r²SCAN single point (6 atoms, 1,024 k-points, spin-polarised): 86 s on 4 vCPUs (Intel Xeon).", "Together these used 29 vCPU-minutes."]}}